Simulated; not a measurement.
{"series": "Guests in place of Ni at 1.4 and 4.3 Å in NiAl(100)", "what_changes": "the guest", "about": "These values are gathered from the members' own records, and the series may have further members that aren't given here. A pair of members is compared in the methods that have both. The methods disagree on it if two put it in opposite orders, each by more than any stated margin, and it's otherwise too close to tell if one is within that margin. Signs are counted likewise. A percentage is null where the mean size is within the margin. Agreement between methods doesn't show that they're right.", "quantities": [{"quantity": "the formation energy at the inner site, in eV", "methods_and_checks": ["Plane-wave PAW DFT in VASP 6.6.1, with its usual datasets at 450 eV. rev-vdW-DF2 made the structures, from the proposals of the learned potential PET-MAD. RPBE, BEEF-vdW and r²SCAN+rVV10 are single points on those, with all lengths scaled to each one's own lattice. The face is an ideal one, in a small cell with no other defect, and energies are electronic unless they say otherwise. The outer site is that element's outermost, and the inner one the deepest that was calculated on the same sublattice, each with its depth under the face's outermost atoms. B, C, N, O, P, S, the halogens, Ga, As, In and Sb are counted from their hydrides less H2, H from H2, Mn from its free atom, and the rest from their solids. Our check against measurements, mostly quoted ones, had only lone atoms in pure metals, with no halogen and only two on a lattice site. It added the interstitials' zero-point energies. For the deepest H's energy against the enthalpy of solution in the bulk, in 14 cases (H), rev-vdW-DF2 was off by a mean 0.11 eV (24% of their mean size), and by 21% in the changes between them, which met our mark. The first figure is 42% in RPBE, 52% in BEEF-vdW and 23% in r²SCAN+rVV10. For the face's state against the deepest, beside the enthalpy of segregation, in 15 cases (C, S, Si and H), rev-vdW-DF2 was off by a mean 0.29 eV (23% of their mean size), and by 56% in the changes between them, which missed our mark. The first figure is 25% in RPBE, 25% in BEEF-vdW and 30% in r²SCAN+rVV10. Those on a lattice site were off by 0.70 eV (50%) and 0.75 eV (79%), against measurements that we had marked beforehand as weak."], "members": [{"member": "H", "note": "At 1.4 Å the guest lies 1.2 Å off the site, at the side of the vacancy, whose own cost these energies include. At 4.3 Å the guest lies 1.3 Å off the site, at the side of the vacancy, whose own cost these energies include. The clean slab may be a magnet, as its test with spin gave no usable energy. The state at 1.4 Å isn't the lowest that was found. A structure with the guest over 2.4 Å from the site lies 0.71 eV lower, in rev-vdW-DF2 on the structures' mesh, and such structures weren't sought for themselves. The state at 4.3 Å may be a magnet, as its test with spin gave no usable energy.", "rev-vdW-DF2": 1.56, "RPBE": 1.68, "BEEF-vdW": 1.87, "r²SCAN+rVV10": 1.62}, {"member": "B", "note": "At 1.4 Å the guest lies 2.2 Å off the site, beside or over the vacancy, rather than in it. The clean slab may be a magnet, as its test with spin gave no usable energy.", "rev-vdW-DF2": 1.76, "RPBE": 2.01, "BEEF-vdW": 1.97, "r²SCAN+rVV10": 1.9}, {"member": "C", "note": "At 1.4 Å the guest lies 2.0 Å off the site, beside or over the vacancy, rather than in it. At 4.3 Å the guest lies 1.5 Å off the site, beside or over the vacancy, rather than in it. The clean slab may be a magnet, as its test with spin gave no usable energy. The state at 4.3 Å may be a magnet, as its test with spin gave no usable energy.", "rev-vdW-DF2": 4.45, "RPBE": 4.87, "BEEF-vdW": 4.72, "r²SCAN+rVV10": 4.99}, {"member": "N", "note": "At 1.4 Å the guest lies 1.9 Å off the site, beside or over the vacancy, rather than in it. At 4.3 Å the guest lies 1.5 Å off the site, beside or over the vacancy, rather than in it. The clean slab may be a magnet, as its test with spin gave no usable energy.", "rev-vdW-DF2": 2.04, "RPBE": 2.62, "BEEF-vdW": 2.44, "r²SCAN+rVV10": 2.38}, {"member": "O", "note": "At 1.4 Å the guest lies 2.1 Å off the site, beside or over the vacancy, rather than in it. At 4.3 Å the guest lies 1.4 Å off the site, beside or over the vacancy, rather than in it. The clean slab may be a magnet, as its test with spin gave no usable energy."}, {"member": "F", "note": "At 1.4 Å the guest lies 0.8 Å off the site, beside or over the vacancy, rather than in it. At 4.3 Å the guest lies 0.9 Å off the site, beside or over the vacancy, rather than in it. The clean slab may be a magnet, as its test with spin gave no usable energy. The state at 1.4 Å isn't the lowest that was found. A structure with the guest over 2.4 Å from the site lies 2.40 eV lower, in rev-vdW-DF2 on the structures' mesh, and such structures weren't sought for themselves.", "rev-vdW-DF2": 1.43, "RPBE": 1.88, "BEEF-vdW": 1.69, "r²SCAN+rVV10": 1.63}, {"member": "Mg", "note": "The clean slab may be a magnet, as its test with spin gave no usable energy.", "rev-vdW-DF2": 2.13, "RPBE": 2.06, "BEEF-vdW": 2.11, "r²SCAN+rVV10": 2.27}, {"member": "Al", "note": "The clean slab may be a magnet, as its test with spin gave no usable energy.", "rev-vdW-DF2": 1.76, "RPBE": 1.64, "BEEF-vdW": 1.68, "r²SCAN+rVV10": 1.77}, {"member": "Si", "note": "The clean slab may be a magnet, as its test with spin gave no usable energy. The state at 1.4 Å isn't the lowest that was found. A structure with the guest over 2.4 Å from the site lies 1.71 eV lower, in rev-vdW-DF2 on the structures' mesh, and such structures weren't sought for themselves.", "rev-vdW-DF2": 2.23, "RPBE": 2.12, "BEEF-vdW": 2.19, "r²SCAN+rVV10": 2.34}, {"member": "P", "note": "The clean slab may be a magnet, as its test with spin gave no usable energy. The state at 1.4 Å isn't the lowest that was found. A structure with the guest over 2.4 Å from the site lies 2.65 eV lower, in rev-vdW-DF2 on the structures' mesh, and such structures weren't sought for themselves.", "rev-vdW-DF2": 1.95, "RPBE": 2.36, "BEEF-vdW": 2.14, "r²SCAN+rVV10": 2.34}, {"member": "Cl", "note": "The clean slab may be a magnet, as its test with spin gave no usable energy. The state at 1.4 Å isn't the lowest that was found. A structure with the guest over 2.4 Å from the site lies 4.65 eV lower, in rev-vdW-DF2 on the structures' mesh, and such structures weren't sought for themselves.", "rev-vdW-DF2": 3.9, "RPBE": 4.49, "BEEF-vdW": 4.28, "r²SCAN+rVV10": 4.55}, {"member": "Sc", "note": "The clean slab may be a magnet, as its test with spin gave no usable energy. The state at 1.4 Å isn't the lowest that was found. A structure with one of the film's atoms moved by over 1.5 Å lies 0.59 eV lower, in rev-vdW-DF2 on the structures' mesh, and such structures weren't sought for themselves.", "rev-vdW-DF2": 2.08, "RPBE": 2.06, "BEEF-vdW": 2.06, "r²SCAN+rVV10": 2.42}, {"member": "Ti", "note": "The clean slab may be a magnet, as its test with spin gave no usable energy. The state at 1.4 Å isn't the lowest that was found. A structure with one of the film's atoms moved by over 1.5 Å lies 0.07 eV lower, in rev-vdW-DF2 on the structures' mesh, and such structures weren't sought for themselves.", "rev-vdW-DF2": 1.88, "RPBE": 1.81, "BEEF-vdW": 1.85, "r²SCAN+rVV10": 2.12}, {"member": "Cu", "note": "The clean slab may be a magnet, as its test with spin gave no usable energy."}, {"member": "Zn", "note": "The clean slab may be a magnet, as its test with spin gave no usable energy.", "rev-vdW-DF2": 1.59, "RPBE": 1.55, "BEEF-vdW": 1.61, "r²SCAN+rVV10": 1.57}, {"member": "Ga", "note": "The clean slab may be a magnet, as its test with spin gave no usable energy. The state at 1.4 Å may be a magnet, as its test with spin gave no usable energy. The state at 1.4 Å isn't the lowest that was found. A structure with the guest over 2.4 Å from the site lies 1.47 eV lower, in rev-vdW-DF2 on the structures' mesh, and such structures weren't sought for themselves. The state at 4.3 Å may be a magnet, as its test with spin gave no usable energy."}, {"member": "Ge", "note": "The clean slab may be a magnet, as its test with spin gave no usable energy. The state at 1.4 Å isn't the lowest that was found. A structure with the guest over 2.4 Å from the site lies 2.48 eV lower, in rev-vdW-DF2 on the structures' mesh, and such structures weren't sought for themselves. The state at 4.3 Å may be a magnet, as its test with spin gave no usable energy.", "rev-vdW-DF2": 2.54, "RPBE": 2.48, "BEEF-vdW": 2.57, "r²SCAN+rVV10": 2.71}, {"member": "As", "note": "The clean slab may be a magnet, as its test with spin gave no usable energy. The state at 1.4 Å isn't the lowest that was found. A structure with the guest over 2.4 Å from the site lies 3.29 eV lower, in rev-vdW-DF2 on the structures' mesh, and such structures weren't sought for themselves.", "rev-vdW-DF2": 1.91, "RPBE": 2.3, "BEEF-vdW": 2.07, "r²SCAN+rVV10": 2.35}, {"member": "Br", "note": "The clean slab may be a magnet, as its test with spin gave no usable energy. The state at 4.3 Å may be a magnet, as its test with spin gave no usable energy.", "rev-vdW-DF2": 4.6, "RPBE": 5.15, "BEEF-vdW": 4.98, "r²SCAN+rVV10": 5.35}, {"member": "Zr", "note": "The clean slab may be a magnet, as its test with spin gave no usable energy.", "rev-vdW-DF2": 2.68, "RPBE": 2.52, "BEEF-vdW": 2.64, "r²SCAN+rVV10": 3.11}, {"member": "Nb", "note": "The clean slab may be a magnet, as its test with spin gave no usable energy. The state at 1.4 Å isn't the lowest that was found. A structure with one of the film's atoms moved by over 1.5 Å lies 0.11 eV lower, in rev-vdW-DF2 on the structures' mesh, and such structures weren't sought for themselves.", "rev-vdW-DF2": 2.54, "RPBE": 2.38, "BEEF-vdW": 2.46, "r²SCAN+rVV10": 2.79}, {"member": "Mo", "note": "The clean slab may be a magnet, as its test with spin gave no usable energy.", "rev-vdW-DF2": 1.91, "RPBE": 1.78, "BEEF-vdW": 1.83, "r²SCAN+rVV10": 2.06}, {"member": "Ru", "note": "The clean slab may be a magnet, as its test with spin gave no usable energy.", "rev-vdW-DF2": 0.03, "RPBE": -0.04, "BEEF-vdW": -0.03, "r²SCAN+rVV10": -0.06}, {"member": "Rh", "note": "The clean slab may be a magnet, as its test with spin gave no usable energy."}, {"member": "Pd", "note": "The clean slab may be a magnet, as its test with spin gave no usable energy."}, {"member": "Ag", "note": "The clean slab may be a magnet, as its test with spin gave no usable energy. The state at 1.4 Å isn't the lowest that was found. A structure with one of the film's atoms moved by over 1.5 Å lies 0.43 eV lower, in rev-vdW-DF2 on the structures' mesh, and such structures weren't sought for themselves. The state at 4.3 Å may be a magnet, as its test with spin gave no usable energy.", "rev-vdW-DF2": 1.69, "RPBE": 1.71, "BEEF-vdW": 1.87, "r²SCAN+rVV10": 1.86}, {"member": "In", "note": "At 1.4 Å the guest lies 1.0 Å off the site, beside or over the vacancy, rather than in it. The clean slab may be a magnet, as its test with spin gave no usable energy. The state at 1.4 Å isn't the lowest that was found. A structure with the guest over 2.4 Å from the site lies 1.98 eV lower, in rev-vdW-DF2 on the structures' mesh, and such structures weren't sought for themselves.", "rev-vdW-DF2": 1.05, "RPBE": 1.4, "BEEF-vdW": 1.21, "r²SCAN+rVV10": 1.21}, {"member": "Sn", "note": "The clean slab may be a magnet, as its test with spin gave no usable energy.", "rev-vdW-DF2": 3.52, "RPBE": 3.47, "BEEF-vdW": 3.57, "r²SCAN+rVV10": 3.77}, {"member": "Sb", "note": "The clean slab may be a magnet, as its test with spin gave no usable energy.", "rev-vdW-DF2": 2.54, "RPBE": 2.85, "BEEF-vdW": 2.64, "r²SCAN+rVV10": 2.96}, {"member": "I", "note": "The clean slab may be a magnet, as its test with spin gave no usable energy.", "rev-vdW-DF2": 5.68, "RPBE": 6.16, "BEEF-vdW": 5.99, "r²SCAN+rVV10": 6.54}, {"member": "W", "note": "The clean slab may be a magnet, as its test with spin gave no usable energy.", "rev-vdW-DF2": 2.6, "RPBE": 2.49, "BEEF-vdW": 2.55, "r²SCAN+rVV10": 2.81}, {"member": "Ir", "note": "The clean slab may be a magnet, as its test with spin gave no usable energy."}, {"member": "Pt", "note": "The clean slab may be a magnet, as its test with spin gave no usable energy.", "rev-vdW-DF2": -0.5}]}, {"quantity": "the energy at the outer site over that at the inner, in eV", "methods_and_checks": ["Plane-wave PAW DFT in VASP 6.6.1, with its usual datasets at 450 eV. rev-vdW-DF2 made the structures, from the proposals of the learned potential PET-MAD. RPBE, BEEF-vdW and r²SCAN+rVV10 are single points on those, with all lengths scaled to each one's own lattice. The face is an ideal one, in a small cell with no other defect, and energies are electronic unless they say otherwise. The outer site is that element's outermost, and the inner one the deepest that was calculated on the same sublattice, each with its depth under the face's outermost atoms. B, C, N, O, P, S, the halogens, Ga, As, In and Sb are counted from their hydrides less H2, H from H2, Mn from its free atom, and the rest from their solids. Our check against measurements, mostly quoted ones, had only lone atoms in pure metals, with no halogen and only two on a lattice site. It added the interstitials' zero-point energies. For the deepest H's energy against the enthalpy of solution in the bulk, in 14 cases (H), rev-vdW-DF2 was off by a mean 0.11 eV (24% of their mean size), and by 21% in the changes between them, which met our mark. The first figure is 42% in RPBE, 52% in BEEF-vdW and 23% in r²SCAN+rVV10. For the face's state against the deepest, beside the enthalpy of segregation, in 15 cases (C, S, Si and H), rev-vdW-DF2 was off by a mean 0.29 eV (23% of their mean size), and by 56% in the changes between them, which missed our mark. The first figure is 25% in RPBE, 25% in BEEF-vdW and 30% in r²SCAN+rVV10. Those on a lattice site were off by 0.70 eV (50%) and 0.75 eV (79%), against measurements that we had marked beforehand as weak."], "members": [{"member": "H", "note": "At 1.4 Å the guest lies 1.2 Å off the site, at the side of the vacancy, whose own cost these energies include. At 4.3 Å the guest lies 1.3 Å off the site, at the side of the vacancy, whose own cost these energies include. The clean slab may be a magnet, as its test with spin gave no usable energy. The state at 1.4 Å isn't the lowest that was found. A structure with the guest over 2.4 Å from the site lies 0.71 eV lower, in rev-vdW-DF2 on the structures' mesh, and such structures weren't sought for themselves. The state at 4.3 Å may be a magnet, as its test with spin gave no usable energy.", "rev-vdW-DF2": -0.27, "RPBE": -0.26, "BEEF-vdW": -0.29, "r²SCAN+rVV10": -0.23}, {"member": "B", "note": "At 1.4 Å the guest lies 2.2 Å off the site, beside or over the vacancy, rather than in it. The clean slab may be a magnet, as its test with spin gave no usable energy.", "rev-vdW-DF2": -1.71, "RPBE": -1.77, "BEEF-vdW": -1.67, "r²SCAN+rVV10": -1.83}, {"member": "C", "note": "At 1.4 Å the guest lies 2.0 Å off the site, beside or over the vacancy, rather than in it. At 4.3 Å the guest lies 1.5 Å off the site, beside or over the vacancy, rather than in it. The clean slab may be a magnet, as its test with spin gave no usable energy. The state at 4.3 Å may be a magnet, as its test with spin gave no usable energy.", "rev-vdW-DF2": -2.46, "RPBE": -2.54, "BEEF-vdW": -2.56, "r²SCAN+rVV10": -2.96}, {"member": "N", "note": "At 1.4 Å the guest lies 1.9 Å off the site, beside or over the vacancy, rather than in it. At 4.3 Å the guest lies 1.5 Å off the site, beside or over the vacancy, rather than in it. The clean slab may be a magnet, as its test with spin gave no usable energy.", "rev-vdW-DF2": -2.23, "RPBE": -2.35, "BEEF-vdW": -2.38, "r²SCAN+rVV10": -2.68}, {"member": "O", "note": "At 1.4 Å the guest lies 2.1 Å off the site, beside or over the vacancy, rather than in it. At 4.3 Å the guest lies 1.4 Å off the site, beside or over the vacancy, rather than in it. The clean slab may be a magnet, as its test with spin gave no usable energy.", "rev-vdW-DF2": -2.09, "RPBE": -2.24, "BEEF-vdW": -2.26, "r²SCAN+rVV10": -2.37}, {"member": "F", "note": "At 1.4 Å the guest lies 0.8 Å off the site, beside or over the vacancy, rather than in it. At 4.3 Å the guest lies 0.9 Å off the site, beside or over the vacancy, rather than in it. The clean slab may be a magnet, as its test with spin gave no usable energy. The state at 1.4 Å isn't the lowest that was found. A structure with the guest over 2.4 Å from the site lies 2.40 eV lower, in rev-vdW-DF2 on the structures' mesh, and such structures weren't sought for themselves.", "rev-vdW-DF2": -0.14, "BEEF-vdW": -0.17, "r²SCAN+rVV10": -0.06}, {"member": "Mg", "note": "The clean slab may be a magnet, as its test with spin gave no usable energy.", "rev-vdW-DF2": -0.23, "RPBE": -0.23, "BEEF-vdW": -0.23, "r²SCAN+rVV10": -0.16}, {"member": "Al", "note": "The clean slab may be a magnet, as its test with spin gave no usable energy.", "rev-vdW-DF2": -0.14, "BEEF-vdW": -0.1, "r²SCAN+rVV10": -0.01}, {"member": "Si", "note": "The clean slab may be a magnet, as its test with spin gave no usable energy. The state at 1.4 Å isn't the lowest that was found. A structure with the guest over 2.4 Å from the site lies 1.71 eV lower, in rev-vdW-DF2 on the structures' mesh, and such structures weren't sought for themselves.", "rev-vdW-DF2": -0.32, "RPBE": -0.31, "BEEF-vdW": -0.32, "r²SCAN+rVV10": -0.25}, {"member": "P", "note": "The clean slab may be a magnet, as its test with spin gave no usable energy. The state at 1.4 Å isn't the lowest that was found. A structure with the guest over 2.4 Å from the site lies 2.65 eV lower, in rev-vdW-DF2 on the structures' mesh, and such structures weren't sought for themselves.", "rev-vdW-DF2": -0.51, "RPBE": -0.52, "BEEF-vdW": -0.53, "r²SCAN+rVV10": -0.44}, {"member": "Cl", "note": "The clean slab may be a magnet, as its test with spin gave no usable energy. The state at 1.4 Å isn't the lowest that was found. A structure with the guest over 2.4 Å from the site lies 4.65 eV lower, in rev-vdW-DF2 on the structures' mesh, and such structures weren't sought for themselves.", "rev-vdW-DF2": -0.39, "RPBE": -0.35, "BEEF-vdW": -0.39}, {"member": "Sc", "note": "The clean slab may be a magnet, as its test with spin gave no usable energy. The state at 1.4 Å isn't the lowest that was found. A structure with one of the film's atoms moved by over 1.5 Å lies 0.59 eV lower, in rev-vdW-DF2 on the structures' mesh, and such structures weren't sought for themselves.", "rev-vdW-DF2": -0.79, "RPBE": -0.77, "BEEF-vdW": -0.79, "r²SCAN+rVV10": -0.84}, {"member": "Ti", "note": "The clean slab may be a magnet, as its test with spin gave no usable energy. The state at 1.4 Å isn't the lowest that was found. A structure with one of the film's atoms moved by over 1.5 Å lies 0.07 eV lower, in rev-vdW-DF2 on the structures' mesh, and such structures weren't sought for themselves.", "rev-vdW-DF2": -0.68, "BEEF-vdW": -0.67, "r²SCAN+rVV10": -0.72}, {"member": "Cu", "note": "The clean slab may be a magnet, as its test with spin gave no usable energy.", "rev-vdW-DF2": -0.01, "RPBE": 0.0, "BEEF-vdW": -0.01, "r²SCAN+rVV10": 0.02}, {"member": "Zn", "note": "The clean slab may be a magnet, as its test with spin gave no usable energy.", "rev-vdW-DF2": -0.07, "RPBE": -0.04, "BEEF-vdW": -0.05, "r²SCAN+rVV10": 0.0}, {"member": "Ga", "note": "The clean slab may be a magnet, as its test with spin gave no usable energy. The state at 1.4 Å may be a magnet, as its test with spin gave no usable energy. The state at 1.4 Å isn't the lowest that was found. A structure with the guest over 2.4 Å from the site lies 1.47 eV lower, in rev-vdW-DF2 on the structures' mesh, and such structures weren't sought for themselves. The state at 4.3 Å may be a magnet, as its test with spin gave no usable energy.", "rev-vdW-DF2": -0.19, "RPBE": -0.16, "BEEF-vdW": -0.17, "r²SCAN+rVV10": -0.06}, {"member": "Ge", "note": "The clean slab may be a magnet, as its test with spin gave no usable energy. The state at 1.4 Å isn't the lowest that was found. A structure with the guest over 2.4 Å from the site lies 2.48 eV lower, in rev-vdW-DF2 on the structures' mesh, and such structures weren't sought for themselves. The state at 4.3 Å may be a magnet, as its test with spin gave no usable energy.", "rev-vdW-DF2": -0.3, "RPBE": -0.27, "BEEF-vdW": -0.3, "r²SCAN+rVV10": -0.23}, {"member": "As", "note": "The clean slab may be a magnet, as its test with spin gave no usable energy. The state at 1.4 Å isn't the lowest that was found. A structure with the guest over 2.4 Å from the site lies 3.29 eV lower, in rev-vdW-DF2 on the structures' mesh, and such structures weren't sought for themselves.", "rev-vdW-DF2": -0.36, "RPBE": -0.34, "BEEF-vdW": -0.36, "r²SCAN+rVV10": -0.28}, {"member": "Nb", "note": "The clean slab may be a magnet, as its test with spin gave no usable energy. The state at 1.4 Å isn't the lowest that was found. A structure with one of the film's atoms moved by over 1.5 Å lies 0.11 eV lower, in rev-vdW-DF2 on the structures' mesh, and such structures weren't sought for themselves.", "rev-vdW-DF2": -0.99, "BEEF-vdW": -0.98, "r²SCAN+rVV10": -1.09}, {"member": "Mo", "note": "The clean slab may be a magnet, as its test with spin gave no usable energy.", "rev-vdW-DF2": -0.74, "BEEF-vdW": -0.74, "r²SCAN+rVV10": -0.84}, {"member": "Ru", "note": "The clean slab may be a magnet, as its test with spin gave no usable energy.", "rev-vdW-DF2": -0.24, "RPBE": -0.26, "BEEF-vdW": -0.26, "r²SCAN+rVV10": -0.29}, {"member": "Rh", "note": "The clean slab may be a magnet, as its test with spin gave no usable energy.", "rev-vdW-DF2": -0.07, "RPBE": -0.08, "BEEF-vdW": -0.08, "r²SCAN+rVV10": -0.07}, {"member": "Pd", "note": "The clean slab may be a magnet, as its test with spin gave no usable energy.", "rev-vdW-DF2": -0.02, "RPBE": -0.02, "BEEF-vdW": -0.03, "r²SCAN+rVV10": 0.01}, {"member": "Ag", "note": "The clean slab may be a magnet, as its test with spin gave no usable energy. The state at 1.4 Å isn't the lowest that was found. A structure with one of the film's atoms moved by over 1.5 Å lies 0.43 eV lower, in rev-vdW-DF2 on the structures' mesh, and such structures weren't sought for themselves. The state at 4.3 Å may be a magnet, as its test with spin gave no usable energy.", "rev-vdW-DF2": -0.14, "RPBE": -0.16, "r²SCAN+rVV10": -0.07}, {"member": "In", "note": "At 1.4 Å the guest lies 1.0 Å off the site, beside or over the vacancy, rather than in it. The clean slab may be a magnet, as its test with spin gave no usable energy. The state at 1.4 Å isn't the lowest that was found. A structure with the guest over 2.4 Å from the site lies 1.98 eV lower, in rev-vdW-DF2 on the structures' mesh, and such structures weren't sought for themselves.", "rev-vdW-DF2": -0.8, "RPBE": -0.85, "r²SCAN+rVV10": -0.72}, {"member": "W", "note": "The clean slab may be a magnet, as its test with spin gave no usable energy.", "rev-vdW-DF2": -0.78, "RPBE": -0.77, "BEEF-vdW": -0.78}, {"member": "Ir", "note": "The clean slab may be a magnet, as its test with spin gave no usable energy.", "rev-vdW-DF2": -0.13, "RPBE": -0.14, "BEEF-vdW": -0.14, "r²SCAN+rVV10": -0.14}, {"member": "Pt", "note": "The clean slab may be a magnet, as its test with spin gave no usable energy.", "rev-vdW-DF2": -0.12, "RPBE": -0.13, "BEEF-vdW": -0.14, "r²SCAN+rVV10": -0.1}]}]}